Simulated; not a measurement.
{"material": "amorphous Sb₂₀Ga₇Te₅₇.₇Se₁₅.₃", "family": "chalcogenide glasses", "design": {"Ge": 0, "As": 0, "Sb": 20, "Si": 0, "Ga": 7, "chalcogens": {"Te": 79, "Se": 21}}, "nominal_atomic_percent": {"Sb": 20, "Ga": 7, "Te": 57.67, "Se": 15.33}, "method": "One small cell of this glass, which a learned potential quenched from the melt. r²SCAN-D3 in the DFT code relaxed the atoms without spin, in a cell whose volume the potential had set, and HSE06 was run on the result. A gap lies between a cell's highest filled and lowest empty levels at Γ. The gap without tail states leaves about four orbitals per hundred atoms out of each band. The formation energy is from the elements' crystals, with no correction. The quench is many orders of magnitude faster than any real melt's, and the glass has no hydrogen or pores, so a deposited film may be denser or lighter. This composition may crystallise or unmix when it is really melted. In tests r²SCAN-D3 lowered the potential's resting cells by 20 to 75 meV/atom, so the potential's structures are approximate. No glass with Sb and without Ge was compared with measurements. In such selenides this potential has given Sb four Se at 2.72 Å, where measured Ge–Ga–Sb–Se glasses have three at 2.58 Å, so this network may be its artefact.", "check_against_measurements": "None of these values has been checked against measurements.", "atoms_in_the_cell": {"Ga": 6, "Sb": 16, "Se": 12, "Te": 46}, "shows_crystalline_order": false, "formation_energy_ev_per_atom": -0.079, "r2scan_gap_ev": 0.179, "r2scan_gap_without_tail_states_ev": 0.908, "hse06_gap_ev": 0.307, "hse06_gap_without_tail_states_ev": 1.202, "relaxation": {"converged": true, "steps": 18, "energy_change_ev": -2.542, "largest_force_left_ev_per_angstrom": 0.043}, "structure_from_the_learned_potential": {"cubic_cell_side_angstrom": 13.863, "positions_angstrom": {"Ga": [[3.017, 11.29, 11.329], [7.801, 7.326, 11.052], [3.919, 8.195, 10.579], [6.515, 10.569, 11.973], [5.157, 4.707, 10.753], [0.205, 11.757, 8.751]], "Sb": [[11.229, 9.711, 7.857], [5.488, 0.596, 12.254], [0.187, 3.679, 6.672], [5.651, 2.416, 2.762], [11.21, 7.189, 2.244], [1.15, 4.364, 2.802], [12.261, 3.265, 10.624], [10.278, 13.63, 4.858], [2.048, 10.748, 5.452], [1.519, 5.54, 12.409], [2.194, 0.277, 3.714], [9.098, 1.806, 1.186], [5.694, 13.017, 5.113], [9.402, 4.386, 4.744], [8.219, 9.26, 1.043], [10.631, 5.837, 8.859]], "Se": [[4.492, 0.502, 9.832], [8.249, 2.105, 3.833], [4.415, 4.659, 8.487], [4.149, 12.427, 3.109], [8.629, 9.46, 11.745], [7.451, 12.815, 11.775], [8.557, 12.194, 3.499], [11.478, 8.075, 9.936], [5.485, 6.858, 11.88], [6.884, 2.979, 0.442], [5.003, 10.354, 10.074], [1.674, 12.886, 10.212]], "Te": [[12.329, 0.389, 1.646], [0.486, 12.392, 2.055], [2.874, 6.403, 1.192], [1.407, 8.696, 1.747], [12.06, 11.403, 5.104], [11.717, 1.889, 8.054], [0.924, 9.461, 7.734], [11.27, 4.256, 2.345], [2.5, 4.751, 5.263], [6.365, 1.775, 8.648], [6.729, 4.907, 5.792], [12.007, 6.137, 6.301], [13.311, 2.213, 4.238], [5.49, 5.187, 3.355], [3.51, 8.463, 4.471], [4.425, 1.669, 5.549], [5.513, 9.858, 0.382], [12.22, 9.856, 13.176], [8.706, 13.146, 7.234], [11.689, 11.758, 9.732], [13.671, 7.449, 3.742], [11.309, 10.267, 1.868], [9.324, 3.076, 7.384], [10.083, 1.41, 11.969], [5.229, 8.161, 6.613], [7.291, 8.765, 3.751], [3.181, 6.923, 8.316], [8.182, 6.411, 0.89], [0.072, 13.32, 6.557], [3.449, 3.454, 12.247], [11.76, 13.245, 12.849], [7.992, 12.969, 1.098], [8.017, 6.959, 8.48], [0.401, 5.151, 9.592], [8.445, 10.43, 7.636], [9.607, 7.725, 4.873], [0.386, 1.565, 11.8], [9.3, 5.526, 12.333], [2.732, 2.146, 1.629], [1.819, 9.048, 11.823], [1.65, 1.508, 7.854], [13.462, 3.688, 13.6], [3.621, 12.684, 13.46], [7.408, 3.311, 10.779], [4.08, 11.817, 7.058], [12.358, 7.087, 13.35]]}}, "structure_relaxed_by_dft": {"cubic_cell_side_angstrom": 13.863, "positions_angstrom": {"Ga": [[2.859, 11.303, 11.36], [7.879, 7.325, 11.013], [4.083, 8.339, 10.534], [6.456, 10.767, 12.022], [5.272, 4.733, 10.771], [0.19, 11.556, 8.495]], "Sb": [[10.866, 9.633, 7.612], [5.367, 0.715, 12.155], [0.15, 3.713, 6.948], [5.8, 2.169, 2.801], [11.031, 7.2, 2.155], [0.986, 4.541, 3.074], [12.535, 3.384, 10.694], [9.894, 13.247, 4.966], [2.234, 10.782, 5.22], [1.559, 5.625, 12.676], [2.245, 0.521, 3.821], [9.162, 1.537, 1.186], [5.734, 13.266, 5.196], [9.839, 3.944, 4.948], [8.253, 9.296, 0.706], [10.773, 5.688, 9.082]], "Se": [[4.569, 0.3, 9.719], [8.464, 1.791, 3.863], [4.607, 4.595, 8.494], [4.197, 12.75, 3.115], [8.524, 9.55, 11.664], [7.484, 12.974, 12.088], [8.027, 11.884, 3.785], [11.75, 7.94, 10.039], [5.584, 6.919, 11.815], [6.963, 2.854, 0.579], [4.955, 10.579, 10.145], [1.394, 12.712, 10.165]], "Te": [[12.572, 0.816, 1.743], [0.162, 12.363, 2.185], [2.848, 6.489, 1.236], [0.965, 8.514, 1.483], [11.825, 11.067, 5.341], [11.975, 1.752, 8.365], [1.002, 9.367, 7.355], [11.036, 4.381, 1.856], [2.189, 5.121, 5.538], [6.045, 2.023, 8.522], [7.201, 4.639, 5.984], [11.923, 5.945, 6.519], [13.123, 2.483, 4.357], [5.525, 4.761, 3.799], [3.553, 8.417, 4.248], [3.848, 1.757, 5.899], [5.556, 10.022, 0.465], [12.104, 10.483, 12.813], [8.563, 13.074, 7.47], [11.661, 11.489, 9.517], [13.484, 7.393, 3.687], [11.857, 10.599, 1.794], [9.42, 2.657, 7.499], [10.2, 1.412, 11.977], [5.245, 7.852, 6.295], [7.262, 8.328, 3.375], [3.398, 7.051, 8.276], [7.898, 6.472, 1.01], [0.042, 13.279, 6.404], [3.534, 3.587, 12.396], [12.412, 0.031, 12.748], [7.897, 12.763, 1.109], [8.248, 6.82, 8.462], [0.608, 5.139, 9.484], [8.139, 10.327, 7.5], [9.66, 7.613, 4.575], [0.838, 1.803, 11.926], [9.135, 5.436, 12.379], [2.904, 2.465, 1.862], [1.884, 8.893, 11.783], [1.783, 1.291, 7.757], [13.354, 3.859, 0.002], [3.372, 12.954, 13.33], [7.55, 3.434, 10.801], [4.312, 11.545, 6.902], [11.906, 7.622, 12.627]]}}, "run_times": ["a learned potential's quench at 0.5 K/ps in LAMMPS, 4 melts to a run, 4 runs (399 to 402 atoms): 7,557 to 7,619 s each on 4 vCPUs (Intel Xeon).", "a learned potential's quench of 6 small cells in LAMMPS (80 atoms): 214 s on 4 vCPUs (AMD EPYC).", "r²SCAN-D3 relaxation, 6 runs (80 to 83 atoms): 333 to 869 s each on 16 vCPUs (Intel Xeon).", "r²SCAN-D3 single point, 6 runs (80 to 83 atoms): 19 to 39 s each on 16 vCPUs (AMD EPYC, Intel Xeon).", "HSE06 single point, 6 runs (80 to 83 atoms): 228 to 592 s each on 16 vCPUs (AMD EPYC)."]}